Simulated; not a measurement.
{"formula": "K2BaSnTe4", "space_group": "I-42m", "property": "spin–orbit splittings at the band edges", "method": {"name": "r²SCAN with spin–orbit coupling", "program": "dft", "known_error": "In our tests on 11 semiconductors with no atom heavier than tellurium, r²SCAN's split-off energies were typically 5% under the measured ones (in Carrier and Wei, arXiv:cond-mat/0403409), while its gaps are usually too narrow, and its spin splittings have had only one test against measurement (Sakano et al., arXiv:1205.3005)."}, "notes": ["The bands, and so the gap, were made self-consistent with spin–orbit coupling, with no atom moved.", "Coordinates of k are in the reciprocal axes of the conventional cell.", "The remaining notes are on the crystal's structure and ground state.", "Without spin–orbit coupling, a narrow gap in r²SCAN+rVV10 of a compound of Sb, Te, Hg or Tl can be too wide as well as too narrow."], "values": {"r²SCAN_gap_without_the_coupling_eV": 1.14, "r²SCAN_gap_with_the_coupling_eV": 1.11, "valence_top_at": "near k = (0.98, 0.02, 0)", "conduction_bottom_at": "zone-boundary point k = (1, 0, 0)", "valence_split_off_energy_eV": 0.44, "valence_spin_splitting_meV": 11, "valence_spin_splitting_coefficient_α_eV_Å": 0.26, "conduction_spin_splitting_meV": 0, "conduction_spin_splitting_coefficient_α_eV_Å": "under 0.05"}, "structure": {"cell": {"a": 8.402, "c": 8.339}, "sites": [["K", "4c", 0, 0.5, 0], ["Ba", "2a", 0, 0, 0], ["Sn", "2b", 0, 0, 0.5], ["Te", "8i", 0.1925, 0.1925, 0.3082]], "relaxed_in": "r²SCAN+rVV10", "starting_structure": "a calculated one from the Materials Project"}, "ground_state": {"method": "r²SCAN+rVV10", "program": "dft", "energy_above_hull_meV_per_atom": 2, "magnetic_order": "none"}, "notes_on_the_results": {"notes": ["Without the coupling, the valence edge at the zone-boundary point k = (1, 0, 0) has three levels within 254 meV. With it, the second pair of levels there lies 197 meV lower than the first, and the third 575 meV lower. That fits one threefold level which the crystal field has split, with a split-off energy of 438 meV, though the levels' orbitals weren't examined.", "Without the coupling, the conduction edge isn't a threefold level that lies clear of the other bands, so it gets no split-off energy.", "Spins at the valence edge: the band's two branches lie 11 meV apart. The edge lies 0.022 Å⁻¹ from the zone-boundary point k = (1, 0, 0), where time reversal makes them meet, and 3.0 meV higher than the band there. Near that point they part by 2αk, with a linear coefficient α of 0.26 eV Å across [0 0 1] and next to nothing along it. The spins turn the opposite way to k as k goes round the point, in Dresselhaus's pattern. Their component along any one axis makes up at most 50% of their squared length, with each direction of k weighted by its splitting squared. Rashba's pattern makes up 0% of the spins' squared length, with the same weights.", "Spins at the conduction edge: the band's two branches lie within 1 meV of each other. Near the zone-boundary point k = (1, 0, 0) they have no splitting that is linear in k, or one with a coefficient under 0.05 eV Å. The fit gives about 0.028, which is too small to be resolved here."]}, "run_times": {"this_property": ["r²SCAN single point, 2 runs (8 atoms): 11 s (32 k-points) and 15 s (5×5×5 k-mesh) on 4 vCPUs (Intel Xeon).", "r²SCAN single point with band energies, 2 runs (8 atoms, 32 k-points): 10 s (bands at 3 k-points) and 22 s (bands at 39 k-points) on 4 vCPUs (Intel Xeon).", "r²SCAN+SOC single point with band energies (8 atoms, 32 k-points, with a search for the band edges over many further k-points): 28 s on 16 vCPUs (AMD EPYC).", "Together these used 11 vCPU-minutes."]}}